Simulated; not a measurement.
{"formula": "CrSbO2F6", "space_group": "P-1", "property": "electric field gradients and quadrupole couplings", "method": {"name": "r²SCAN+U+rVV10 (U = 1 eV on Cr)", "program": "dft", "known_error": "In our tests on 74 crystals, none a known magnet or with a U, 83 quadrupole couplings lay typically 10% from the measured ones, but small ones can be far off, and in four salts with nearly degenerate d orbitals Fe's Mössbauer splittings were mostly 1.6 to 3 times too large."}, "notes": ["The gradients are for atoms at rest. Vzz is the tensor's principal value of largest size. A coupling is the size of eQVzz/h, for the isotope's tabulated quadrupole moment Q (Stone, IAEA, INDC(NDS)-0833, 2021). A site's number counts its element's sites in the structure's order.", "Spin–orbit coupling is left out, which can move the gradients at and beside Sb. In our tests it moved some heavy elements' by next to nothing, and Bi's in Bi₂Se₃ by over half.", "The gradients are those of the magnetic state, whose order, uneven filling of the orbitals or slight distortion can give a site a gradient or an asymmetry that the structure's symmetry forbids. Where it makes a site's atoms differ, the largest is given. An NQR line leaves out the hyperfine field of that order, which would split it.", "The remaining notes are on the crystal's structure and ground state.", "In our tests on five chlorides and bromides, the gap in r²SCAN with a U was up to 1.5 eV too narrow. We have tested no fluoride, whose gap may be several eV too narrow.", "r²SCAN+U+rVV10 can choose the wrong magnetic order, or give one to a crystal that really has none."], "caution": "Some of these results are doubtful; see the notes after them.", "structure": {"cell": {"a": 5.655, "b": 6.655, "c": 7.168, "alpha": 87.35, "beta": 68.89, "gamma": 89.78}, "sites": [["Cr", "2i", 0.1749, 0.2182, 0.2169], ["Sb", "2i", 0.3908, 0.7561, 0.2576], ["O", "2i", 0.1538, 0.9646, 0.2217], ["O", "2i", 0.4576, 0.2745, 0.0381], ["F", "2i", 0.0178, 0.7084, 0.908], ["F", "2i", 0.1441, 0.559, 0.2579], ["F", "2i", 0.2218, 0.7774, 0.5394], ["F", "2i", 0.231, 0.2424, 0.4334], ["F", "2i", 0.3716, 0.0434, 0.755], ["F", "2i", 0.3998, 0.4466, 0.7076]], "relaxed_in": "r²SCAN+U+rVV10 (U = 1 eV on Cr)", "starting_structure": "a calculated one from the Open Quantum Materials Database"}, "values": {"sites": {"Cr": {"Vzz_1e21_V_per_m2": -7.34, "asymmetry": 0.07, "isotope": "53Cr", "quadrupole_coupling_size_MHz": 26.6, "highest_NQR_line_MHz": 13.3}, "Sb": {"Vzz_1e21_V_per_m2": 6.31, "asymmetry": 0.94, "Vzz_axis": "towards a neighbouring O", "isotope": "121Sb", "quadrupole_coupling_size_MHz": 82.8, "highest_NQR_line_MHz": 22.1}, "O1": {"Vzz_1e21_V_per_m2": 7.65, "asymmetry": 0.59, "isotope": "17O", "quadrupole_coupling_size_MHz": 4.74, "highest_NQR_line_MHz": 1.34}, "O2": {"Vzz_1e21_V_per_m2": 7.8, "asymmetry": 0.74, "isotope": "17O", "quadrupole_coupling_size_MHz": 4.83, "highest_NQR_line_MHz": 1.33}, "F1": {"Vzz_1e21_V_per_m2": 11.9, "asymmetry": 0.28}, "F2": {"Vzz_1e21_V_per_m2": 16.2, "asymmetry": 0.2}, "F3": {"Vzz_1e21_V_per_m2": 16.5, "asymmetry": 0.09}, "F4": {"Vzz_1e21_V_per_m2": 11.9, "asymmetry": 0.25}, "F5": {"Vzz_1e21_V_per_m2": 16.0, "asymmetry": 0.05}, "F6": {"Vzz_1e21_V_per_m2": 17.1, "asymmetry": 0.04}}}, "ground_state": {"method": "r²SCAN+U+rVV10", "program": "dft", "energy_above_hull_meV_per_atom": 134, "magnetic_order": "antiferromagnetic"}, "notes_on_the_results": {"notes": ["By Löwdin's projections, Sb's p orbital along the axis of Vzz holds 0.52 electrons, and the two across it 0.51 each on average. These counts move charge from anions to cations, so they compare only between sites with like neighbours, and to about 0.03 electron. In our tests an imbalance of under 0.2 electron followed the gradient poorly.", "Where the asymmetry is near 1, Vzz's sign and axis say little.", "The remaining notes are on the crystal's structure and ground state.", "The electrons with a U may settle in several states, and this is the lowest that a search found in this cell."]}, "run_times": {"this_property": ["r²SCAN+U+rVV10 single point with electric field gradients (40 atoms, 80 k-points, spin-polarised): 78 s on 16 vCPUs (AMD EPYC).", "r²SCAN+U+rVV10 single point (40 atoms, 80 k-points, spin-polarised): 1.7 min on 16 vCPUs (AMD EPYC).", "Together these used 48 vCPU-minutes."]}}